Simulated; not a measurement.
{"formula": "SrCrF4", "space_group": "I4/mcm", "property": "dielectric response", "method": {"name": "r²SCAN+U (U = 1 eV on Cr) finite displacements for the vibrations and the Born charges, by forces and Berry phases, and HSE06 perturbation theory for the electronic permittivity, at 0 K, in its magnetic order", "program": "dft", "known_error": "In our tests of this method on magnetic insulators in which HSE06 gave a value, most of them with a U, the electronic permittivity was typically 5% from the measured one (12 crystals, whose mean errors reached 10%), and the static one typically 7% (15, many measured at room temperature, whose mean errors reached 21%)."}, "notes": ["Perturbation theory here doesn't take r²SCAN with spin, so the electronic permittivity is HSE06's, on the same structure.", "The indices and the reflectance, at normal incidence, hold well below the gap and above the vibrations, and the polarisability is by Clausius and Mossotti's relation. A single permittivity is a mean over directions, and the single index and the reflectance follow from the mean electronic permittivity. The principal indices are listed lowest first, and the birefringence is their spread.", "Tensors have x along a and y in the plane of a and b, and a Born tensor is that of the atom at its site's listed position, with a row for each direction of the field.", "The listed frequencies are harmonic, at Γ and transverse, with each degenerate set given once. Stability away from Γ wasn't calculated.", "The remaining notes are on the crystal's structure and ground state.", "In our tests on five chlorides and bromides, the gap in r²SCAN with a U was up to 1.5 eV too narrow. We have tested no fluoride, whose gap may be several eV too narrow.", "r²SCAN+U can choose the wrong magnetic order, or give one to a crystal that really has none."], "caution": "The crystal's structure or ground state is in some doubt; see the notes after the results.", "values": {"static_permittivity": 6.63, "electronic_permittivity": 2.24, "ionic_permittivity": 4.39, "refractive_index": 1.5, "principal_refractive_indices": [1.494, 1.499, 1.499], "birefringence": 0.005, "reflectance_below_the_gap": 0.04, "electronic_polarisability_Å3_per_formula_unit": 6.15, "static_permittivity_tensor": [[7.12, 0, 0], [0, 7.12, 0], [0, 0, 5.65]], "electronic_permittivity_tensor": [[2.25, 0, 0], [0, 2.25, 0], [0, 0, 2.23]], "born_charges_e": [{"site": "Sr", "mean": 2.48, "tensor": [[2.51, 0, 0], [0, 2.51, 0], [0, 0, 2.44]]}, {"site": "Cr", "mean": 2.11, "tensor": [[1.95, 0.52, 0], [0.52, 1.95, 0], [0, 0, 2.43]]}, {"site": "F", "mean": -1.15, "tensor": [[-1.11, -0.1, -0.25], [-0.1, -1.11, -0.25], [-0.26, -0.26, -1.22]]}], "infrared_active_frequencies_cm-1": [108, 152, 166, 215, 234, 282, 467, 468], "permittivity_that_each_adds": [1.54, 0.5, 0.55, 0.28, 0.27, 0.66, 0.32, 0.28], "other_optical_frequencies_cm-1": [86, 112, 116, 180, 200, 214, 216, 220, 235, 256, 268, 317, 404, 460, 472, 475], "highest_polar_longitudinal_frequency_cm-1": 570}, "structure": {"cell": {"a": 5.688, "c": 10.876}, "sites": [["Sr", "4a", 0, 0, 0.25], ["Cr", "4d", 0, 0.5, 0], ["F", "16l", 0.176, 0.676, 0.126]], "relaxed_in": "r²SCAN+U (U = 1 eV on Cr)", "starting_structure": "a measured one from the Crystallography Open Database"}, "ground_state": {"method": "r²SCAN+U", "program": "dft", "energy_above_hull_meV_per_atom": 0, "magnetic_order": "ferromagnetic", "kind_of_order_is_decided_in_this_method": false}, "notes_on_the_results": {"notes": ["Of the 4.39 that the ions add to the mean permittivity, 1.54 comes from the vibration at 108 cm⁻¹ (kinetic energy 63% Cr and 37% F), 0.66 from that at 282 cm⁻¹ (83% F and 10% Sr) and 0.55 from that at 166 cm⁻¹ (86% F and 11% Sr). The polar vibrations' mean frequency, weighted by what each adds and taken over inverse squares, is 150 cm⁻¹.", "The lowest optical vibration's kinetic energy is 96% F, and the highest one's 100% F.", "The structure's symmetry forbids piezoelectricity.", "For comparison, the crystal was relaxed again and calculated wholly in PBEsol, with a U of 2.8 eV on Cr. Its volume there is 1.0% smaller. That gives a mean electronic permittivity of 2.47 and a static one of 7.06, with the lowest vibration at 86 cm⁻¹. That relaxation, and any run in PBEsol with phonons or Berry phases, count in this record's times, but not in its values.", "The remaining notes are on the crystal's structure and ground state.", "Learned potentials relaxed some other structures of this formula and put them higher, and DFT didn't calculate them, so one may still be lower.", "The lowest calculated mixture of competing phases rests on the fitted energy of Cr, with which that metal's compounds are usually off by 0.1 eV for each of its atoms, and seldom by over 0.3. Alloys and other metal-rich compounds of Cr are left out in r²SCAN+U, and one of them might lower the mixture.", "The magnetic order is undecided, since the lowest states are too close to rank with confidence.", "The gap depends on the order: in r²SCAN+U and on the same k-points, another state, with opposed spins and no net moment, has a gap that is 0.18 eV wider."]}, "run_times": {"this_property": ["r²SCAN+U finite-difference Γ-point phonons with their ground state (12 atoms, 75 k-points, spin-polarised): 3.0 min on 16 vCPUs (AMD EPYC).", "r²SCAN+U single point with Berry-phase polarisation, 9 runs (12 atoms, 4×4×4 k-mesh, spin-polarised): 41 to 84 s each on 4 vCPUs (AMD EPYC), summing to 10 min.", "HSE06 single point (12 atoms, 16 k-points, spin-polarised): 30 s on 16 vCPUs (AMD EPYC).", "HSE06 DFPT permittivity and Born charges with their ground state (12 atoms, 16 k-points, spin-polarised): 3.1 min on 16 vCPUs (AMD EPYC).", "PBEsol+U single point, 5 runs (12 atoms, spin-polarised): from 7 s (75 k-points) to 15 s (245 k-points) on 4 vCPUs (AMD EPYC), summing to 46 s.", "PBEsol+U search for the lowest filling of the orbitals, 2 runs (12 atoms, 16 k-points, spin-polarised, light settings): 4 to 11 s each on 4 vCPUs (AMD EPYC).", "PBEsol+U relaxation (12 atoms, 75 k-points, spin-polarised, 5 steps): 17 s on 4 vCPUs (AMD EPYC).", "PBEsol+U single point with band energies, 2 runs (12 atoms, 245 k-points, spin-polarised): 17 s (bands at 8 k-points) and 23 s (bands at 40 k-points) on 4 vCPUs (AMD EPYC).", "PBEsol+U DFPT Γ-point phonons, permittivity and Born charges with their ground state (12 atoms, 75 k-points, spin-polarised): 1.9 min on 16 vCPUs (AMD EPYC).", "Together these used 3.1 vCPU-hours."]}}